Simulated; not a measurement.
{"reaction": "[Ru(C₂H₈N₂)(H₂O)₄]²⁺ + C₂H₈N₂ ⇌ [Ru(C₂H₈N₂)₂(H₂O)₂]²⁺ + 2 H₂O", "what": "Binding of C₂H₈N₂, to give Ru(II) with 2 × ethylenediamine, at a net charge of +2", "ligand": {"name": "ethylenediamine", "as_a_neutral_molecule": "C₂H₈N₂", "SMILES_without_its_movable_protons,_and_with_its_donors_numbered": "[NH2:1]CC[NH2:2]"}, "about": "An equilibrium in water at 25 °C and infinite dilution, of the sort that decides what wet etches, cleans and polishes dissolve and keep in solution. A complex here has one central atom, and is given in its lowest form found, with whatever number of bound waters that has. Ions and ligands are crossed to fill series, so many of these species would really precipitate, polymerise or react further, or form too slowly to be seen, and none of that is considered.", "series": ["Binding of C₂H₈N₂, to give M(II) with 2 × ethylenediamine, at a net charge of +2", "Binding of L, with a charge of 0, to give Ru(II) with 2 × L, at a net charge of +2", "Binding of C₂H₈N₂, to give Ru(II) with n × ethylenediamine, at a net charge of +2"], "method": {"solvent": "There are two models of the water, both inside a continuum. The fuller one gives each solute 12 explicit outer waters, beyond any that are bound to its centre. The other has no outer waters. The continuum has no hydrogen bonds, and hydrates small or highly charged ions too weakly, so without outer waters a reaction that neutralises charge is often too favourable by many powers of ten.", "structures": "The learned potential OrbMol-v2, with a cheap continuum and corrections from DFT, searched the number of bound waters, the donors, the protons' places, the shape and the conformation. The lowest forms were then relaxed in B3LYP-D4 by PySCF, in C-PCM water with SMD's radii, with def2-SVP on H to F, def2-TZVP on heavier atoms (less the main groups' f functions), and diffuse functions on N, chalcogens and halogens. They were ranked by their free energy in ωB97M-V, the main method, less 8 kJ/mol for each bound water, which is our estimate of its gain from outer waters. The lowest was given outer waters, as were any close second and any likely form with one or two more bound waters, which may last only among outer ones. The lowest of those was then taken, by that method and the potential's vibrations, or by DFT's own where those were in doubt. It's used in every method. The model with no outer waters uses the form from which that cluster was begun, which needn't be its own lowest. Except under its clusters, a species is described below as it is with no outer waters.", "outer_waters": "The learned potential searched about 250 arrangements of the outer waters on that form, and B3LYP-D4 relaxed the whole of the likeliest cluster in which the solute keeps its protons and ligands. Its vibrations are from one-sided differences of DFT's forces, less the potential's estimate of their anharmonic error. A solute X has the chemical potential of X(H₂O)₁₂, less that of (H₂O)₁₂ at a twelfth of the liquid's concentration. One minimum so stands for the liquid's many arrangements. Bound waters may come off as it relaxes, which leaves more than 12 outer ones, and those further ones are subtracted at water's own chemical potential. The solute's conformation isn't searched again among the waters, so it may keep an inner hydrogen bond that they would really open. A free ligand, or an ion with only water's ligands, usually has the mean of two or three independent searches. Any CCSD(T) value with outer waters is ωB97M-V's, plus what CCSD(T) changes in the reaction without them, in which each proton is for this counted as H₃O⁺ less H₂O. There is none if a species has another form among the waters.", "free_energies": "All methods share the terms for nuclear motion: a rigid rotor with B3LYP-D4's unscaled harmonic vibrations, from differences of its forces, with Grimme's free-rotor entropy for modes under about 100 cm⁻¹. Small imaginary wavenumbers, which waters' nearly free turns often give, count as real. The terms include the spin's multiplicity and the symmetry number, which for a complex and its clusters is that of its donors on the nearest ideal polyhedron, halved if it's chiral and its ligand isn't. A linear complex has the whole molecule's, if that is larger. Other forms, conformers and orbital degeneracy aren't counted. Solutes are at 1 mol/L, and water is the pure liquid.", "energies": "Final energies are single points by PySCF, in the def2-TZVPD basis with density fitting, in SMD's continuum of water at 25 °C, with SMD18's radii for Br and I and at least 2 Å for each metal. Elements past Kr have def2's scalar-relativistic core potentials, and there is no other relativity, no spin–orbit coupling and no counterpoise correction. The second continuum is C-PCM, with 1.2 times the van der Waals radii (1.32 Å for H, and at least 2.4 Å for metals) and no surface tensions. The values in a vacuum are on the same structures. There most ions with two or more negative charges don't bind their last electrons, which only the basis holds in. CCSD(T) is a composite estimate of its basis limit in a vacuum, with ωB97M-V's solvation energy added: Hartree–Fock in quadruple zeta, MP2's correlation extrapolated from triple and quadruple zeta (both by PySCF), and Psi4's DLPNO-CCSD(T) less its local MP2 in triple zeta, with its normal cut-offs, but for a tight one on pairs and looser ones on triples. The bases are jun-cc-pV(n+d)Z for H, B to F and Al to Cl, cc-pwCVnZ for the d block, and aug-cc-pwCVnZ less its highest diffuse shell for the heavier p block, with core potentials from Cu on. The d block's outer cores and the heavier p block's d shells are correlated, and other cores are frozen. On 14 small reactions of ours, the local approximation was 0.014 eV (0.6% of their mean size) from canonical CCSD(T) on average, and at most 0.04 eV (3%), and bound every complex a little too weakly. ", "water": "With outer waters, a water molecule's chemical potential is the step from (H₂O)₁₂ to (H₂O)₁₃, by the means of about 16 searches of each. Without them, it's that of one molecule in the continuum, at 55.34 mol/L.", "properties": "Charges, spins and Wiberg's bond orders are of ωB97M-V's orbitals in SMD, in intrinsic atomic orbitals that are built on the free atoms' Hartree–Fock orbitals. The frontier levels are that calculation's too, where the lowest empty one is often a diffuse state, and the dipole is about the centre of mass.", "tests": "Of 464 species that were searched again with twice the starts, 13 came out over 14 kJ/mol lower with outer waters, which is 2.5 powers of ten in a constant, and 13 as much higher. The largest fall was 25 kJ/mol. Of 925 searches of outer waters on ions that had several, 1 ended over 25 kJ/mol above their middle one, or the lower of two. Such a stray is left out, but wouldn't be noticed in a complex with a ligand, which nearly always has only one. In 189 reactions with no outer waters, ωB97M-V/def2-QZVPPD was 2.9 kJ/mol from the main method on average (4.2% of their free energies' mean size). In 189 reactions with no outer waters, ωB97M-V by Psi4 was 0.9 kJ/mol from the main method on average (1.3% of their free energies' mean size).", "runs": "The runs below include those on rival forms, whose warnings needn't apply to the forms that are used."}, "doubts": ["Some of these results are doubtful; see the notes after them."], "results": [{"model": "with 12 outer waters", "equation": "[Ru(C₂H₈N₂)(H₂O)₄]²⁺ + C₂H₈N₂ ⇌ [Ru(C₂H₈N₂)₂(H₂O)₂]²⁺ + 2 H₂O", "known_error": "Against 553 binding constants that were measured, or follow from measured constants, ωB97M-V's values with 12 outer waters were 2.5 powers of ten off on average (50% of their mean size), with a mean error of +1.8. The other methods' average misses were: PBE0-D3(BJ) 3.3, r²SCAN-D4 2.9, CCSD(T) 2.5 (on 131). Between like-charged cases that differ only in the ion or the ligand, the 2741 changes were off by 67% of their measured mean size, and 92% of the 1754 of a power of ten or more had the right sign. Within one oxidation state, the 2708 changes were off by 67% of their measured mean size, and 92% of the 1736 of a power of ten or more had the right sign. The check of ωB97M-V, whose marks were 2 powers of ten, 50% and 85%, was missed. For the 172 with a ligand that we class, like this one, as binding by two donors, the mean error was +2.3, with a standard deviation of 1.8. For the 78 with this case's charges, the mean error was +2.4, with a standard deviation of 1.8. For the 21 with this ligand, the mean error was +2.8, with a standard deviation of 1.6. Too few have this ion to give an error for those.", "scatter": "Independent searches of one solute's outer waters scatter by about 6 kJ/mol, which here is a standard deviation of about 1.5 in the value.", "log₁₀ K of binding": {"ωB97M-V": 17.6, "PBE0-D3(BJ)": 18.7, "r²SCAN-D4": 18.5, "CCSD(T)": 19.5}, "agreement": "The 4 methods agree in sign, and span 1.9, or 11% of ωB97M-V's value. They share the structures and the model of the water, whose errors aren't in that spread."}, {"model": "with no outer waters", "equation": "[Ru(C₂H₈N₂)(H₂O)₄]²⁺ + C₂H₈N₂ ⇌ [Ru(C₂H₈N₂)₂(H₂O)₂]²⁺ + 2 H₂O", "known_error": "Against 553 binding constants that were measured, or follow from measured constants, ωB97M-V's values with no outer waters were 9.3 powers of ten off on average (185% of their mean size), with a mean error of +9.3. The other methods' average misses were: PBE0-D3(BJ) 10.0, r²SCAN-D4 10.1, LC-ωPBE-D3(BJ) 10.4, CCSD(T) 9.1 (on 188). Between like-charged cases that differ only in the ion or the ligand, the 2741 changes were off by 121% of their measured mean size, and 93% of the 1754 of a power of ten or more had the right sign. Within one oxidation state, the 2708 changes were off by 120% of their measured mean size, and 93% of the 1736 of a power of ten or more had the right sign. The check of ωB97M-V, whose marks were 2 powers of ten, 50% and 85%, was missed. For the 172 with a ligand that we class, like this one, as binding by two donors, the mean error was +9.8, with a standard deviation of 4.6. For the 78 with this case's charges, the mean error was +4.3, with a standard deviation of 3.5. For the 21 with this ligand, the mean error was +5.5, with a standard deviation of 1.2. Too few have this ion to give an error for those.", "log₁₀ K of binding": {"ωB97M-V": 20.2, "PBE0-D3(BJ)": 21.7, "r²SCAN-D4": 21.7, "LC-ωPBE-D3(BJ)": 21.8, "CCSD(T)": 22.2}, "agreement": "The 5 methods agree in sign, and span 2.0, or 10% of ωB97M-V's value. They share the structures and the model of the water, whose errors aren't in that spread.", "in_another_continuum": {"ωB97M-V in C-PCM": 22.6}}], "free_energy's_parts_kJ_per_mol": {"ωB97M-V energy in a vacuum": -148.3, "ωB97M-V SMD solvation": 38.3, "B3LYP-D4 nuclear motion, with spin and symmetry": -5.5, "total with no outer waters": -115.6, "ωB97M-V change to the model with outer waters": 15.1, "total with 12 outer waters": -100.4}, "species": [{"species": "[Ru(C₂H₈N₂)(H₂O)₄]²⁺", "spin": "singlet", "spins_tried": ["singlet"], "coordination_number": 6, "shape": "octahedral", "opposite_each_other": ["H₂O and H₂O", "H₂O and amine N of C₂H₈N₂", "H₂O and amine N of C₂H₈N₂"], "bonds_to_the_centre": [{"donor": "amine N of C₂H₈N₂", "B3LYP-D4_lengths_Å": [2.095, 2.099], "ωB97M-V_bond_orders": [0.44, 0.44]}, {"donor": "H₂O", "B3LYP-D4_lengths_Å": [2.147, 2.149, 2.192, 2.195], "ωB97M-V_bond_orders": [0.28, 0.28, 0.24, 0.24]}], "ωB97M-V_charges_e": {"Ru": 0.82, "C₂H₈N₂": 0.54, "H₂O, on average": 0.16}, "most_positive_proton": {"on": "O", "ωB97M-V_charge_e": 0.434, "B3LYP-D4_bond_length_Å": 0.971}, "ωB97M-V_levels_eV": {"highest filled": -8.052, "lowest empty": 0.451}, "ωB97M-V_dipole_D": 2.24, "ωB97M-V_SMD_solvation_energy_kJ_per_mol": -840.2, "CCSD_T1_diagnostic": 0.0136, "B3LYP-D4_zero_point_energy_kJ_per_mol": 570.4, "symmetry_number": 2, "searched": {"relaxations by the learned potential": 528, "constitutions ranked by DFT": 16, "forms that DFT began to relax": 5}, "its_clusters_with_outer_waters": [{"hydrogen_bonds_given_to_the_outer_waters": 10, "hydrogen_bonds_taken_from_them": 4, "ωB97M-V_charge_on_them_e": 0.4, "B3LYP-D4_bonds_to_the_centre_Å": {"amine N of C₂H₈N₂": [2.095, 2.101], "H₂O": [2.156, 2.164, 2.213, 2.217]}, "ωB97M-V_chemical_potential_less_that_with_no_outer_waters_kJ_per_mol": -17.9}]}, {"species": "C₂H₈N₂", "spin": "singlet", "most_positive_proton": {"on": "N", "ωB97M-V_charge_e": 0.289, "B3LYP-D4_bond_length_Å": 1.022}, "ωB97M-V_most_negative_donor's_charge_e": -0.72, "ωB97M-V_levels_eV": {"highest filled": -8.885, "lowest empty": 1.43}, "ωB97M-V_dipole_D": 0.48, "ωB97M-V_SMD_solvation_energy_kJ_per_mol": -39.3, "CCSD_T1_diagnostic": 0.0093, "B3LYP-D4_zero_point_energy_kJ_per_mol": 288.7, "symmetry_number": 2, "searched": {"relaxations by the learned potential": 132, "constitutions ranked by DFT": 1, "forms that DFT began to relax": 5}, "its_clusters_with_outer_waters": [{"hydrogen_bonds_given_to_the_outer_waters": 0, "hydrogen_bonds_taken_from_them": 2, "ωB97M-V_charge_on_them_e": -0.24, "ωB97M-V_chemical_potential_less_that_with_no_outer_waters_kJ_per_mol": 13.5}, {"hydrogen_bonds_given_to_the_outer_waters": 1, "hydrogen_bonds_taken_from_them": 2, "ωB97M-V_charge_on_them_e": -0.2, "ωB97M-V_chemical_potential_less_that_with_no_outer_waters_kJ_per_mol": 15.6}, {"hydrogen_bonds_given_to_the_outer_waters": 1, "hydrogen_bonds_taken_from_them": 2, "ωB97M-V_charge_on_them_e": -0.24, "ωB97M-V_chemical_potential_less_that_with_no_outer_waters_kJ_per_mol": 13.2}]}, {"species": "[Ru(C₂H₈N₂)₂(H₂O)₂]²⁺", "spin": "singlet", "spins_tried": ["singlet"], "coordination_number": 6, "shape": "octahedral", "opposite_each_other": ["H₂O and amine N of C₂H₈N₂", "H₂O and amine N of C₂H₈N₂", "amine N of C₂H₈N₂ and amine N of C₂H₈N₂"], "bonds_to_the_centre": [{"donor": "amine N of C₂H₈N₂", "B3LYP-D4_lengths_Å": [2.096, 2.102, 2.141, 2.146], "ωB97M-V_bond_orders": [0.43, 0.43, 0.36, 0.36]}, {"donor": "H₂O", "B3LYP-D4_lengths_Å": [2.207, 2.211], "ωB97M-V_bond_orders": [0.23, 0.23]}], "ωB97M-V_charges_e": {"Ru": 0.72, "C₂H₈N₂, on average": 0.49, "H₂O, on average": 0.15}, "most_positive_proton": {"on": "O", "ωB97M-V_charge_e": 0.431, "B3LYP-D4_bond_length_Å": 0.97}, "ωB97M-V_levels_eV": {"highest filled": -7.728, "lowest empty": 0.592}, "ωB97M-V_dipole_D": 3.16, "ωB97M-V_SMD_solvation_energy_kJ_per_mol": -779.6, "CCSD_T1_diagnostic": 0.0138, "B3LYP-D4_zero_point_energy_kJ_per_mol": 741.6, "symmetry_number": 1.0, "searched": {"relaxations by the learned potential": 264, "constitutions ranked by DFT": 10, "forms that DFT began to relax": 9}, "B3LYP-D4_harmonic_wavenumbers_cm⁻¹": "9i 33 84 99 122 129 139 141 146 198 210 266 293 307 319 341 348 401 413 468 486 488 495 535 539 612 639 668 674 720 740 885 887 888 891 984 988 1011 1016 1071 1074 1089 1090 1098 1110 1165 1168 1273 1277 1305 1309 1330 1335 1381 1383 1422 1424 1453 1453 1458 1461 1593 1594 1596 1598 1601 1604 3051 3052 3056 3058 3104 3104 3116 3117 3445 3447 3453 3458 3505 3508 3520 3524 3750 3751 3821 3822", "B3LYP-D4_atoms_Å": "Ru 0.000 0.000 0.000; N 0.232 -1.873 -1.020; C -0.733 -2.838 -0.433; C -2.041 -2.117 -0.162; N -1.759 -0.920 0.674; H 0.035 -1.765 -2.019; H 1.176 -2.266 -0.973; H -0.306 -3.210 0.511; H -0.898 -3.704 -1.095; H -2.484 -1.769 -1.108; H -2.764 -2.788 0.327; H -2.581 -0.308 0.678; H -1.636 -1.213 1.648; N -1.036 0.912 -1.585; C -1.127 2.374 -1.330; C -1.419 2.592 0.144; N -0.386 1.884 0.941; H -0.602 0.756 -2.500; H -1.984 0.532 -1.675; H -1.902 2.843 -1.956; H -0.158 2.824 -1.593; H -2.399 2.162 0.402; H -1.448 3.669 0.377; H -0.690 1.825 1.917; H 0.471 2.445 0.955; O 1.903 0.883 -0.698; O 1.049 -0.853 1.745; H 2.680 0.420 -0.347; H 2.017 0.862 -1.662; H 1.611 -0.210 2.206; H 1.636 -1.600 1.549", "its_clusters_with_outer_waters": [{"hydrogen_bonds_given_to_the_outer_waters": 6, "hydrogen_bonds_taken_from_them": 2, "ωB97M-V_charge_on_them_e": 0.26, "B3LYP-D4_bonds_to_the_centre_Å": {"amine N of C₂H₈N₂": [2.11, 2.111, 2.138, 2.148], "H₂O": [2.193, 2.195]}, "ωB97M-V_chemical_potential_less_that_with_no_outer_waters_kJ_per_mol": -6.8}], "the_first_cluster's_B3LYP-D4_atoms_Å": "Ru 0.000 0.000 0.000; N -0.217 -2.092 -0.437; C -1.220 -2.646 0.505; C -2.357 -1.649 0.647; N -1.797 -0.334 1.055; H -0.539 -2.241 -1.397; H 0.657 -2.618 -0.357; H -0.726 -2.792 1.477; H -1.603 -3.623 0.168; H -2.862 -1.517 -0.323; H -3.104 -2.011 1.371; H -2.504 0.391 0.909; H -1.627 -0.345 2.065; N -1.118 0.678 -1.657; C -1.004 2.159 -1.759; C -0.986 2.756 -0.363; N 0.079 2.094 0.424; H -0.829 0.260 -2.546; H -2.107 0.428 -1.557; H -1.827 2.583 -2.356; H -0.060 2.387 -2.272; H -1.946 2.571 0.143; H -0.839 3.848 -0.418; H -0.038 2.310 1.423; H 0.988 2.483 0.155; O 1.868 0.150 -1.139; O 1.149 -0.542 1.790; H 2.521 0.777 -0.731; H 1.771 0.474 -2.070; H 1.789 0.174 2.040; H 1.711 -1.356 1.688; O 5.479 -0.384 0.010; H 5.331 -0.582 0.961; H 4.893 -1.024 -0.452; O 1.831 1.289 -3.605; H 2.518 0.924 -4.183; H 2.234 2.099 -3.204; O 1.322 -4.922 1.995; H 0.481 -4.867 1.513; H 1.719 -5.757 1.701; O -0.377 2.439 3.448; H 0.491 2.697 3.818; H -0.459 1.484 3.669; O 3.454 -2.038 -1.058; H 2.816 -1.291 -1.194; H 3.418 -2.582 -1.859; O -0.524 -0.331 3.903; H 0.164 -0.542 3.222; H -0.182 -0.671 4.743; O 3.013 1.266 2.500; H 3.681 0.598 2.772; H 2.824 1.848 3.270; O 4.652 -0.958 2.650; H 5.210 -1.330 3.349; H 4.023 -1.673 2.393; O 2.828 3.368 -2.121; H 3.225 2.871 -1.368; H 3.541 3.928 -2.463; O 2.787 -2.643 1.517; H 3.026 -2.606 0.560; H 2.313 -3.495 1.664; O 3.749 1.770 -0.066; H 3.473 1.765 0.881; H 4.465 1.089 -0.109; O 2.225 3.002 4.498; H 2.593 3.899 4.444; H 2.329 2.744 5.427"}], "notes_on_the_results": {"doubts": ["C₂H₈N₂: In a cluster with outer waters: It has an imaginary wavenumber of 102i cm⁻¹, which was counted as real, so it may not be a minimum."]}, "run_times": ["a search by a learned potential (OrbMol-v2, with a cheap continuum), with single points by B3LYP-D4 in C-PCM water in PySCF, 3 runs (3 to 28 atoms): 18 to 371 s each on 8 vCPUs (AMD EPYC).", "relaxation of the likeliest forms by B3LYP-D4 in C-PCM water, in PySCF (25 atoms): 490 s on 8 vCPUs (AMD EPYC).", "a search by a learned potential (OrbMol-v2, with a cheap continuum), with single points and forces by B3LYP-D4 in C-PCM water in PySCF, 2 runs (28 atoms): 240 to 416 s each on 8 vCPUs (AMD EPYC, Intel Xeon).", "relaxation of the likeliest forms by B3LYP-D4 in C-PCM water, in PySCF, 2 runs (3 to 12 atoms): 17 to 76 s each on 4 vCPUs (AMD EPYC).", "vibrations by B3LYP-D4 in C-PCM water, in PySCF, 2 runs (3 to 12 atoms): 5 to 132 s each on 4 vCPUs (AMD EPYC).", "def2-TZVPD single points in PySCF, in four functionals in SMD water, and in ωB97M-V also in C-PCM and a vacuum, 13 runs (3 to 31 atoms): 11 to 1,213 s each on 4 vCPUs (AMD EPYC).", "vibrations by B3LYP-D4 in C-PCM water, in PySCF, 2 runs (25 to 31 atoms): 764 to 979 s each on 16 vCPUs (AMD EPYC).", "a search of outer waters by a learned potential (OrbMol-v2, with a cheap continuum), 5 runs (48 to 67 atoms): 456 to 1,238 s each on 32 vCPUs (AMD EPYC, Intel Xeon).", "relaxation with outer waters by B3LYP-D4 in C-PCM water, in PySCF, 4 runs (48 to 61 atoms): 734 to 1,175 s each on 16 vCPUs (AMD EPYC).", "vibrations with outer waters by B3LYP-D4 in C-PCM water, in PySCF, 10 runs (48 to 67 atoms): 1,394 to 6,781 s each on 32 vCPUs (AMD EPYC, Intel Xeon).", "def2-TZVPD single points in PySCF, in three functionals in SMD water, 2 runs (61 to 67 atoms): 1,041 to 1,321 s each on 32 vCPUs (AMD EPYC, Intel Xeon).", "def2-TZVPD single points in PySCF, in three functionals in SMD water, 3 runs (48 atoms): 549 to 678 s each on 16 vCPUs (AMD EPYC).", "a search by a learned potential (OrbMol-v2, with a cheap continuum), with single points and forces by B3LYP-D4 in C-PCM water in PySCF (37 atoms): 652 s on 16 vCPUs (AMD EPYC).", "relaxation of the likeliest forms by B3LYP-D4 in C-PCM water, in PySCF (34 atoms): 721 s on 16 vCPUs (Intel Xeon).", "relaxation with outer waters by B3LYP-D4 in C-PCM water, in PySCF (67 atoms): 1,062 s on 32 vCPUs (AMD EPYC)."]}